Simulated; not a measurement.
{"formula": "Li2PrDyO2Se2", "space_group": "P4mm", "property": "relaxed structure and formation energy", "method": {"name": "r²SCAN", "program": "our DFT code", "known_error": "On compounds of trivalent lanthanides with 4f in the core in our tests, it missed measured volumes by 1.5% and five formation enthalpies by 0.1 eV per atom on average. Its competing phases and elements may have used any of our builds. Put on one zero, their energies agreed within 0.13 meV per atom in nine of ten, but about one magnetic run in fifty ended in another state."}, "notes": ["A learned potential took the relaxation's first steps, and DFT finished it. No distortion of lower symmetry was looked for, except any that an order of spins or orbitals brings, so the crystal may be unstable against one.", "The hull is built from a list of measured and predicted phases of these elements, in the same method. Most of those were relaxed by a learned potential and then loosely by DFT, which in a few left the potential's cell as it was.", "A label such as Se1 counts that element's sites, in the structure's order.", "Our list of phases has no other structure of this formula, so none was compared.", "Pr and Dy are calculated as trivalent, with their 4f electrons held in the core, so those moments and levels are left out. Their PAW files are pslibrary's, regenerated with an added f projector that was set by agreement with VASP.", "Holding 4f in the core leaves false steps in formation energy from one lanthanide to the next. In our tests against measurement, and relative to La₂O₃, the sesquioxides in plain r²SCAN are bound too weakly by 0.4 eV for each Pr, 0.25 for Nd and 0.1 for Sm, and too strongly by up to 0.1 for Tb to Er and 0.2 for Tm. Gd's and Lu's, with 4f in the valence, are 0.15 and 0.2 too weak on that scale. The steps are smaller in alloys. The energy above the hull mostly cancels these steps. A frozen 4f shell overstates the lanthanides' contraction. In our r²SCAN tests against measured cells, insulators' volumes were typically 2% too large with Pr or Nd and 1 to 2% too small with Dy to Tm, against 0.5% too large with Y, La or Lu. Pr's filled 4f level can really lie above the anions' bands, and narrow the gap greatly. Pr₂O₃'s measured optical gap is 3.9 eV (quoted by Boust et al., arXiv:2110.00400), while in our test HSE06 gave 5.3 with Pr's 4f shell frozen.", "The gap in r²SCAN is usually too narrow, unless a real 4f level lies inside it."], "values": {"formation_energy_eV_per_atom": -2.622, "energy_above_hull_meV_per_atom": 20, "band_gap_eV": 3.13, "gap_is_direct": true, "least_direct_gap_eV": 3.13, "density_g_per_cm3": 5.93, "volume_Å3_per_atom": 17.74, "magnetic_order_without_4f_moments": "none", "dimensions_of_bonding": 3, "is_polar": true, "nearest_neighbours_Å": {"Dy–O": 2.24, "Pr–O": 2.35, "Li–Se": 2.52}, "neighbours": {"Li": "4 Se (2 at 2.52 and 2 at 2.55 Å) [LiSe₄ tetrahedron, angles 102 to 113°]", "Pr": "4 O at 2.35 Å and 4 Se at 3.31 Å [PrO₄Se₄ square antiprism; 1 more Se at 4.09 Å]", "Dy": "4 O at 2.24 Å and 4 Se at 3.33 Å", "O": "2 Dy at 2.24 Å and 2 Pr at 2.35 Å", "Se1": "4 Li at 2.52 Å and 4 Dy at 3.33 Å", "Se2": "4 Li at 2.55 Å and 4 Pr at 3.31 Å"}, "shortest_distances_of_other_pairs_Å": {"Li–Li": 2.81, "Pr–Dy": 3.64, "Li–Dy": 3.88, "Li–Pr": 3.9, "Pr–Pr": 3.97, "Dy–Dy": 3.97}, "lowest_mixture_of_other_formulas": [{"formula": "LiPrOSe", "space_group": "P4/nmm", "share_of_atoms": 0.5, "formation_energy_eV_per_atom": -2.584, "structure_is_from": "Alexandria"}, {"formula": "Dy2O2Se", "space_group": "P-3m1", "share_of_atoms": 0.312, "formation_energy_eV_per_atom": -3.463, "structure_is_from": "the Materials Project"}, {"formula": "Li2Se", "space_group": "Fm-3m", "share_of_atoms": 0.188, "formation_energy_eV_per_atom": -1.429, "structure_is_from": "the Materials Project"}], "energy_above_that_mixture_meV_per_atom": 20}, "structure": {"cell": {"a": 3.973, "c": 8.991}, "sites": [["Li", "2c", 0.5, 0, 0], ["Pr", "1a", 0, 0, 0.3729], ["Dy", "1b", 0.5, 0.5, 0.6295], ["O", "2c", 0.5, 0, 0.5132], ["Se", "1a", 0, 0, 0.8277], ["Se", "1b", 0.5, 0.5, 0.1787]], "relaxed_in": "r²SCAN", "before_relaxation": {"source": "a calculated one from the Open Quantum Materials Database", "space_group": "P4mm", "cell": {"a": 3.972, "c": 8.963}, "sites": [["Li", "2c", 0.5, 0, 0], ["Pr", "1a", 0, 0, 0.3705], ["Dy", "1b", 0.5, 0.5, 0.6283], ["O", "2c", 0.5, 0, 0.5105], ["Se", "1a", 0, 0, 0.827], ["Se", "1b", 0.5, 0.5, 0.1787]]}}, "notes_on_the_results": {"notes": ["Through its 4 Se, Li shares edges with 4 Li, 2 Pr and 2 Dy, and corners with 4 Li (Li–Se–Li 102 to 104°), 4 Pr and 4 Dy. Through its 4 O and 4 Se, Pr shares faces with 4 Pr, edges with 4 Li and 4 Dy, and corners with 8 Li and 4 Pr. Through its 4 O and 4 Se, Dy shares faces with 4 Dy, edges with 4 Li and 4 Pr, and corners with 8 Li and 4 Dy.", "The formation energy is relative to bcc Li, double hcp Pr, hcp Dy (taken without spin, though weak 5d moments would lower that metal by about 20 meV per atom in r²SCAN with 4f frozen), O₂ molecules and trigonal Se.", "No moments survive from a start with parallel spins.", "The band gap is direct, at Γ. The valence bands are as high at a point near k = (0.14, 0, 0), to within 0.01 eV. The conduction bands are as low at M, to within 0.01 eV. Here k is in the reciprocal axes of the conventional cell."]}, "run_times": {"relaxation_and_ground_state": ["The learned potential PET-OMat, first guess at the structure, which DFT may not use (8 atoms): 8 s on 4 vCPUs (AMD EPYC).", "Our DFT code, r²SCAN single point, 2 runs (8 atoms): 19 s (64 k-points, spin-polarised) and 19 s (294 k-points) on 4 vCPUs.", "Our DFT code, r²SCAN relaxation (8 atoms, 64 k-points, 6 steps): 15 s on 4 vCPUs (Intel Xeon).", "Our DFT code, r²SCAN single point with band energies, 2 runs (8 atoms, 64 k-points): 10 s (bands at 13 k-points) and 28 s (bands at 64 k-points) on 4 vCPUs.", "Together these used 6.6 vCPU-minutes."]}}